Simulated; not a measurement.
{"formula": "Ca19Ag8N7", "space_group": "Fm-3m", "property": "Raman spectrum", "method": {"name": "harmonic modes at Γ, from force constants by perturbation theory in r²SCAN", "program": "The DFT code, with our own scripts for the modes and their symmetries", "known_error": "In our tests on 8 metals, half of 23 measured Raman lines were met within 2.1%, but three were 13 to 15% off."}, "notes": ["Only a few kinds of bond are examined in naming a mode's motion, so it may also stretch others.", "The lines' areas aren't calculated.", "The k-points can move a metal's low modes far: in our tests a denser mesh raised one by half in one metal, and made a large imaginary one real in another."], "caution": "Some of these results are doubtful; see the notes after them.", "values": {"lines_allowed_by_symmetry": 15, "strongest_line_cm-1": null, "strongest_line_percent_of_area": null, "strongest_line_efficiency_1e-9_per_cm_per_sr": null, "total_efficiency_1e-9_per_cm_per_sr": null, "lines": [{"frequency_cm-1": 48, "symmetry": "T2g", "kinetic_energy_and_motion": "Ag 99%"}, {"frequency_cm-1": 70, "symmetry": "Eg", "kinetic_energy_and_motion": "Ag 100%"}, {"frequency_cm-1": 74, "symmetry": "T2g", "kinetic_energy_and_motion": "Ag 100%"}, {"frequency_cm-1": 102, "symmetry": "A1g", "kinetic_energy_and_motion": "Ag 100%"}, {"frequency_cm-1": 156, "symmetry": "T2g", "kinetic_energy_and_motion": "Ca 95%"}, {"frequency_cm-1": 167, "symmetry": "Eg", "kinetic_energy_and_motion": "Ca 95%"}, {"frequency_cm-1": 167, "symmetry": "T2g", "kinetic_energy_and_motion": "Ca 99%"}, {"frequency_cm-1": 217, "symmetry": "Eg", "kinetic_energy_and_motion": "Ca 99%"}, {"frequency_cm-1": 224, "symmetry": "T2g", "kinetic_energy_and_motion": "Ca 98%"}, {"frequency_cm-1": 262, "symmetry": "A1g", "kinetic_energy_and_motion": "Ca 95%"}, {"frequency_cm-1": 274, "symmetry": "Eg", "kinetic_energy_and_motion": "Ca 98%"}, {"frequency_cm-1": 314, "symmetry": "A1g", "kinetic_energy_and_motion": "Ca 95%"}, {"frequency_cm-1": 401, "symmetry": "Eg", "kinetic_energy_and_motion": "N 92%; stretches Ca–N"}, {"frequency_cm-1": 413, "symmetry": "T2g", "kinetic_energy_and_motion": "N 93%; stretches Ca–N"}, {"frequency_cm-1": 521, "symmetry": "A1g", "kinetic_energy_and_motion": "N 90%; stretches Ca–N"}], "optical_modes_by_where_symmetry_allows_them": {"Raman": "4A1g + 5Eg + 6T2g", "infrared": "10T1u", "neither Raman nor infrared": "A2g + 2A2u + 2Eu + 5T1g + 5T2u"}}, "structure": {"cell": {"a": 14.475}, "sites": [["Ca", "4a", 0, 0, 0], ["Ca", "24e", 0.3349, 0, 0], ["Ca", "48h", 0, 0.1648, 0.1648], ["Ag", "32f", 0.3223, 0.3223, 0.3223], ["N", "4b", 0.5, 0.5, 0.5], ["N", "24e", 0.174, 0, 0]], "relaxed_in": "r²SCAN", "starting_structure": "a measured one from the Crystallography Open Database"}, "ground_state": {"method": "r²SCAN", "program": "dft", "energy_above_hull_meV_per_atom": 54, "magnetic_order": "none"}, "notes_on_the_results": {"notes": ["In r²SCAN the crystal has no gap, so any laser would be in resonance.", "The lowest frequency is too near zero to tell whether the crystal would distort, since for such a vibration a real one under 44 cm⁻¹ can't be told from an imaginary one.", "An imaginary mode, T1g at 35i cm⁻¹, isn't Raman-active, and so isn't among the lines.", "Its harmonic spectrum, by frozen waves, has a mode of 35i cm⁻¹ at Γ, so the crystal may distort at 0 K, and all of this is for the undistorted structure.", "The remaining notes are on the crystal's structure and ground state.", "Its volume ends 5% smaller than in the measured structure from which it began, which is beyond the usual error."]}, "run_times": {"this_property": ["r²SCAN DFPT Γ-point phonons with their ground state (34 atoms, 5×5×5 k-mesh): 1.8 h on 16 vCPUs (AMD EPYC)."]}}